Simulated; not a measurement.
{"formula": "MgHf2O5", "space_group": "Cmcm", "property": "point defect", "of": {"defect": "interstitial H"}, "method": {"name": "r²SCAN supercell at one k-point, searched from several starting structures in PBEsol, corrected for its size, and set against HSE06's band edges", "program": "VASP 6.6.1, with our DFT code for the band edges and the permittivity, and pydefect 0.10.1 for the correction", "known_error": "Hydrogen's levels were 0.07 eV from measured ones on average in eight semiconductors, though in wide gaps it came out deep where a shallow state is also seen; formation energies were 0.5 eV off for Schottky and Frenkel pairs, nearly all in halides, and a like calculation of neutral oxygen vacancies was 0.8 eV off."}, "notes": ["Charges from +1 to −1 were calculated, in a supercell of 80 atoms whose images lie 10.3 Å apart. There, at one mean-value k-point, away from Γ, VASP relaxed eleven defect structures with PBEsol, and then, with r²SCAN, the best at each charge that the defect held. A relaxation stops, often at its first step in the second functional, once it is predicted to gain under 4 meV more in the first or 8 meV in the second, and that gain is counted. One that runs out of steps may have up to 50 meV left. The size correction (after Kumagai and Oba) uses a static permittivity of 11.0 to 13.0 by axis.", "Only its likeliest places were calculated, so a lower one may have been missed. Only the nearest neighbours are listed, so longer bonds may be left out. HSE06 often makes so wide a gap too narrow, by a few tenths of an eV or, in the widest, by over 2 eV, so levels may lie further from one edge or both than is given, and one just inside the true gap may be missed. The edges' error also passes into the formation energies of charged states, and of those with a shallow or localised carrier.", "The remaining notes are on the crystal's structure and ground state.", "The gap in r²SCAN is typically 20 to 30% too narrow, by our tests."], "structure": {"cell": {"a": 3.953, "b": 10.297, "c": 10.407}, "sites": [["Mg", "4c", 0, 0.1854, 0.25], ["Hf", "8f", 0, 0.1369, 0.5684], ["O", "4c", 0, 0.7717, 0.25], ["O", "8f", 0, 0.0491, 0.1136], ["O", "8f", 0, 0.3063, 0.0672]], "relaxed_in": "r²SCAN", "starting_structure": "a guess, made by putting other elements into another crystal's structure, and relaxing or resizing it with learned potentials"}, "values": {"host_band_gap_eV": 6.45, "stable_charges": [1, -1], "transition_levels": [{"charges": "+1/-1", "above_valence_band_eV": 4.19, "below_conduction_band_eV": 2.26}], "formation_energy_with_fermi_level_at_valence_band_top_eV": {"+1": -2.31, "-1": 6.08}, "formation_energy_with_fermi_level_in_mid_gap_eV": 0.92, "growth_for_these_energies": {"favours_the_defect": "most", "chemical_potentials_from_elements_at_0_K_eV": {"H": -0.71}, "in_equilibrium_with": ["H₂ gas at 1000 K and 1 bar"]}}, "ground_state": {"method": "r²SCAN", "program": "our DFT code", "energy_above_hull_meV_per_atom": 42, "magnetic_order": "none"}, "notes_on_the_results": {"notes": ["Aligned by the mean electrostatic potential, HSE06's valence-band top lies 0.73 eV below r²SCAN's, and its conduction-band bottom 0.25 eV above r²SCAN's, whose gap is 5.47 eV with the supercell's settings. These values leave out spin–orbit coupling, which hardly changes the ground state's gap. Unless it is said below, a deep level stays put while those edges move, so its depth changes by that edge's shift.", "The level (+1/−1) takes more than one electron at once (negative U), and there the charge 0 lies 1.15 eV higher.", "At a charge of +1, it has 1 O at 0.99 Å. At a charge of −1, it has 2 Hf at 2.06 Å and 5 O at 2.26 to 2.50 Å.", "With the Fermi level at the valence-band top, the formation energy is 3.04 eV at a charge of 0. By these runs that charge is never stable.", "H₂ is taken as no richer than at 1000 K and 1 bar, and all else is at 0 K. Steam and hydrogen's other gaseous compounds are counted only as solids at 0 K, so in a crystal that hydrogen reduces easily the true formation energy is higher. With the Fermi level less than 2.31 eV above the valence-band top, or less than 0.37 eV below the conduction-band bottom, its energy is below zero, so it would form until it had pushed the Fermi level back."]}, "run_times": {"this_property": ["Our DFT code, r²SCAN single point (16 atoms, 48 k-points): 11 s on 4 vCPUs (AMD EPYC).", "Our DFT code, HSE06 single point with band energies (16 atoms, 24 k-points, bands at 2 k-points): 48 s on 16 vCPUs (AMD EPYC).", "Our DFT code, r²SCAN single point with band energies (16 atoms, 96 k-points, bands at 4 k-points): 11 s on 4 vCPUs (AMD EPYC).", "Our DFT code, r²SCAN DFPT Γ-point phonons, permittivity and Born charges with their ground state (16 atoms, 48 k-points, further k-points of its own for the field's response): 34 s on 16 vCPUs (AMD EPYC).", "pydefect, finite-size charge corrections, 11 runs: 2 to 3 s each on 4 vCPUs (AMD EPYC), summing to 29 s.", "Its runs, timed or not, include those on the perfect crystal, and any on an element, but not those behind its hull of competing phases."]}}